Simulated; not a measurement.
{"property": "capture of carriers at a defect's level", "host": "monoclinic HfO₂", "formula": "HfO2", "space_group": "P2_1/c", "defect": "S on a site of O next to Sr on a site of Hf", "symbol": "S_O–Sr_Hf", "level": "(0/-1)", "lies_on": "site 2 of O's 2 kinds (3 Hf at a mean 2.08 Å in the crystal)", "method": "Every value is calculated by DFT, and not measured, in our plane-wave PAW DFT code. Each is under its method's name: the screened hybrid HSE06; DD-r²SCAN, which is r²SCAN with a share of 1/ε∞ = 0.22 of unscreened exact exchange; the middle-range hybrid HISS; or plain r²SCAN, whose gap is too narrow. The cell has 144 sites, on r²SCAN's lattice, with one mean-value k-point and smooth cutoffs centred on 510 eV (HSE06 and HISS) and 540 eV (DD-r²SCAN and r²SCAN). Each charge's start came from a search of many sites, shapes and spins in r²SCAN and HSE06, on an earlier build. HSE06 relaxed those starts. To find two states that a downhill path joins, one charge's structure is then given the other charge and relaxed. Each method relaxed both states at those spins, and followed each along the line through the minima, with closed shells kept unpolarised. Lower electronic states were searched for at both minima's structures, and not at the other points. The points take a looser SCF tolerance than the default, which moved a test's energy by under 0.2 meV. Where the carrier leaves its orbital on the defect, the difference of the two curves is extended as a straight line. Levels have Kumagai and Oba's correction (Phys. Rev. B 89, 195205), and count from that method's own band edges. The ions beyond the cell are added, as a second vibration that a point charge displaces, to the relaxation energies, Huang–Rhys factors, light, barriers and cross-sections. Cross-sections follow Alkauskas, Yan and Van de Walle (Phys. Rev. B 90, 075202), on each method's anharmonic curves. All take HSE06's electron–phonon coupling with the bands within 26 meV of the edge, uncorrected for the cell's charge, and a point charge's Sommerfeld factor at HSE06's harmonic mean mass. That analysis is by our own code. There is no spin–orbit coupling, dispersion term, vibrational entropy or narrowing of the gap by vibrations.", "lab_check": {"result": "This kind missed most of the marks that were set before it was compared with measurements. Only its levels passed. The figures are HSE06's, mostly for Si, Ge and GaN, and no gate oxide or silicon nitride was checked.", "levels": "Passed in HSE06 and DD-r²SCAN, and missed in the other two. 55 of 57 were found, and missed by 0.13 eV on average (10% of the gap), and by up to 0.67. DD-r²SCAN's missed by 0.13, HISS's by 0.18 and r²SCAN's by 0.28. Differences within a host missed by 0.14 eV, which is 90% of their mean size, though those over 0.2 eV had the right sign in 93% of pairs. The only three in oxides (Ga₂O₃ and ZnO) were all about 0.4 eV too shallow (34 to 71% of their depth). HSE06's gaps of GaN and AlN are 8% too narrow, and the other hybrids' 5 to 16% too wide. Oxides' gaps may be further off.", "relaxation_energies": "Missed. 20 were too large by 0.17 eV on average (53% of the measured mean), as an offset and not a factor, and the other hybrids' were larger still. In GaN about 0.07 eV of that comes from how the measured ones are defined. Changes within a host were good to 28%, and those over 0.1 eV had the right sign in 96% of pairs. Ten phonon energies were 37% too low, largely as they leave out the ions beyond the cell.", "light": "Missed. All 16 energies were too low, by 0.45 eV on average (17%; DD-r²SCAN's missed by 12% and HISS's by 11%) and by up to 1.3 in ZnO, though changes over 0.2 eV within a host all had the right sign. Ten widths in GaN were within 11% on average, but their order was unreliable.", "cross_sections": "Missed badly. 30 of 44 got a value. The 16 that release under three times their relaxation energy were off by a median factor of 10, and by up to 10⁵. The other 14 were off by a median factor of about 6,000, and by up to 10¹⁰ or more, nearly all too low, as were all 7 at attractive centres.", "barriers": "Missed. The cross-sections' own had a value for only 11, which missed by 0.02 eV on average, or as much as their size. Of the 16 classical barriers on the curves, 8 were under 0.1 eV, and the rest were 0.12 to 2.3 eV. So a high barrier or a small cross-section here doesn't show that the real capture is slow."}, "known_error": "A random sample, of 69 levels of 25 defects, was repeated in HSE06 in a cell about twice as large, at one k-point. In gaps over 2 eV the levels moved by 0.3% of the gap on average, the relaxation energies by 1.5% of their mean and the barriers by 5% of theirs. In narrower gaps those were 1.3%, 7% and 27%, the last mostly in a few cases. Cross-sections typically moved under twofold, but at worst by over 10⁵ (in Ge). By the later, fuller set of those repeats, about one in nine distances between the minima, and one in seven Huang–Rhys factors, moved by 10% or more. Searching 26 crossings in all coordinates changed their barriers by about 20% of their mean, and lowered 5 by over 0.1 eV. In a small cell, VASP's HSE06 repeated 172 sums of the two relaxation energies to 0.3% of their mean in the wider gaps, and to 0.5% in the narrower. In one more it ended in another electronic state, and was 55% higher. A barrier that rests on an extended curve is rough. Searching 61 defects again, with three times the random moves, found a lower state at 7 of their 183 stable charges (4%).", "definitions": "Q is the mass-weighted distance along the straight line from the higher charge's minimum (x = 0) to the lower's (x = 1). A charge's relaxation energy is its energy at the other's structure above its own minimum. Its phonon energy is from the cell's curvature along Q about that minimum, and its Huang–Rhys factor counts the phonons in its relaxation. A barrier on the curves is the least classical energy at which the two states meet, with the carrier at its band's edge. Tunnelling or a crossing off the line can make a real activation energy far lower, and a repulsive centre's field adds to it. Marcus's is (released − λ)²/4λ, for the mean relaxation energy λ, where the two are within twofold. A capture is inverted if it releases more than the final charge's relaxation energy. Light's energies are vertical ones, between the level and that band's edge. They're given where they lie in the gap and both charges keep the carrier on the defect, and don't show that it glows. A width is at half height, for a Gaussian. It takes one vibration along the line for all those in the cell, and so is narrower than they would give wherever soft and stiff ones both take part. A cross-section is for direct capture by many phonons alone, into one final structure, and is the coefficient over √(3kT/m), with the density-of-states mass. It leaves out capture through excited or hydrogen-like states, other vibrations, Auger capture and light, so a real one can be far larger. The carrier is taken to be in its band, though many oxides trap holes by themselves. A host's atom between the sites, with an empty site beside it, has sometimes just swung aside by about 1 Å, with its bonds whole. A small v is a vacancy.", "notes_with_values_in_HSE06_unless_they_name_another_method": ["In this host HSE06 traps a hole with no defect, about 0.11 eV from its band's edge. So a defect binds one only by as much as its level is deeper than that.", "Some of these results are doubtful; see the notes after them."], "band_gap_eV": {"HSE06": 5.72, "DD-r²SCAN": 6.58, "HISS": 6.58, "r²SCAN": 4.59}, "level_above_valence_band_eV": {"HSE06": 2.91, "DD-r²SCAN": 3.24, "HISS": 3.5, "r²SCAN": 1.97}, "distance_between_the_minima_u½Å": {"HSE06": 3.89, "DD-r²SCAN": 3.89, "HISS": 3.87, "r²SCAN": 4.1}, "longest_move_of_an_atom_Å": {"HSE06": 0.45, "DD-r²SCAN": 0.46, "HISS": 0.46, "r²SCAN": 0.48}, "part_of_each_relaxation_energy_from_ions_beyond_the_cell_eV": 0.28, "states": [{"charge": 0, "net_spin_μB": 0, "structure_in_HSE06": "One S lies between the sites, with 1 O at 1.69 Å and 3 Hf at 2.50 to 2.63 Å. One Sr lies on a 7-fold site of Hf, with 6 O at 2.27 to 2.45 Å and 1 S at 3.20 Å. A 3-fold site of O is empty, 1.31 Å from the S and 2.17 Å from the Sr. Those two atoms are 3.20 Å apart.", "relaxation_energy_eV": {"HSE06": 2.3, "DD-r²SCAN": 2.4, "HISS": 2.66, "r²SCAN": 1.88}, "phonon_energy_meV": {"HSE06": 52, "DD-r²SCAN": 54, "HISS": 57, "r²SCAN": 48}, "Huang_Rhys_factor": {"HSE06": 42.0, "DD-r²SCAN": 43.0, "HISS": 45.0, "r²SCAN": 37.0}}, {"charge": -1, "net_spin_μB": 1, "structure_in_HSE06": "One S lies between the sites, with 8 O at 2.34 to 3.01 Å, 3 Hf at 2.44 to 2.73 Å and 1 Sr at 2.92 Å. One Sr lies on a 7-fold site of Hf, with 6 O at 2.27 to 2.47 Å and 1 S at 2.92 Å. A 3-fold site of O is empty, 1.07 Å from the S and 2.18 Å from the Sr. Those two atoms are 2.92 Å apart. Only an atom's twelve nearest neighbours are counted, and others may be as near as the last.", "relaxation_energy_eV": {"HSE06": 2.32, "DD-r²SCAN": 2.42, "HISS": 2.48, "r²SCAN": 2.28}, "phonon_energy_meV": {"HSE06": 30, "DD-r²SCAN": 30, "HISS": 30, "r²SCAN": 27}, "Huang_Rhys_factor": {"HSE06": 72.0, "DD-r²SCAN": 75.0, "HISS": 76.0, "r²SCAN": 76.0}}], "electron_capture": {"reaction": "S_O–Sr_Hf(0) + e⁻ → S_O–Sr_Hf(-1)", "centre": "neutral", "energy_released_eV": {"HSE06": 2.81, "DD-r²SCAN": 3.34, "HISS": 3.07, "r²SCAN": 2.62}, "barrier_rests_on_an_extended_curve_in": "HSE06, DD-r²SCAN, HISS and r²SCAN", "barrier_on_the_curves_eV": {"HSE06": 0.06, "DD-r²SCAN": "0.1 to 0.2, by where the extension begins", "HISS": 0.08, "r²SCAN": 0.02}, "Marcus's_barrier_eV": {"HSE06": 0.03, "DD-r²SCAN": 0.09, "HISS": 0.02, "r²SCAN": 0.04}, "emitted_light_eV": {"HSE06": 0.49, "DD-r²SCAN": 0.92, "HISS": 0.59, "r²SCAN": 0.34}, "its_width_at_0_K_eV": {"DD-r²SCAN": 0.63}, "absorbed_light_that_frees_the_carrier_eV": {"HSE06": 5.11, "DD-r²SCAN": 5.74, "HISS": 5.73, "r²SCAN": 4.5}, "doubts_on_the_cross_section": "With the coupling at S_O–Sr_Hf(0) instead, HSE06 gives 8.6e-17 cm².", "direct_multiphonon_cross_section_at_300_K_cm²": {"HSE06": 7.1e-18, "HISS": 4.2e-18, "r²SCAN": 1.6e-17}, "its_range_among_the_hybrids_in_decades": 0.2, "in_HSE06": {"coupling_eV_per_u½Å": 0.0009, "coupling_taken_at": "S_O–Sr_Hf(-1)", "Sommerfeld_factor_at_300_K": 1.0, "coefficient_at_300_K_cm³_per_s": 6.7e-11, "cross_section_cm²": {"150 K": 8.6e-18, "450 K": 6.9e-18}, "its_activation_energy_near_300_K_eV": 0.0}}, "hole_capture": {"reaction": "S_O–Sr_Hf(-1) + h⁺ → S_O–Sr_Hf(0)", "centre": "attractive", "energy_released_eV": {"HSE06": 2.91, "DD-r²SCAN": 3.24, "HISS": 3.5, "r²SCAN": 1.97}, "barrier_on_the_curves_eV": {"HSE06": 0.09, "r²SCAN": 0.0}, "Marcus's_barrier_eV": {"HSE06": 0.04, "DD-r²SCAN": 0.07, "HISS": 0.09, "r²SCAN": 0.0}, "emitted_light_eV": {"HSE06": 0.61, "DD-r²SCAN": 0.84, "HISS": 0.85, "r²SCAN": 0.09}, "its_width_at_0_K_eV": {"DD-r²SCAN": 0.55, "HISS": 0.6}, "absorbed_light_that_frees_the_carrier_eV": {"HSE06": 5.23, "DD-r²SCAN": 5.66, "HISS": 5.98, "r²SCAN": 4.25}, "doubts_on_the_cross_section": "With the coupling at S_O–Sr_Hf(-1) instead, HSE06 gives 1.3e-17 cm². An attractive centre often captures much faster through its hydrogen-like states. A value over 1.4e-14 cm² passes what s-wave scattering allows at 300 K, so it only shows that the capture is very fast.", "direct_multiphonon_cross_section_at_300_K_cm²": {"HSE06": 4.1e-15, "DD-r²SCAN": 5.6e-16, "HISS": 1e-15, "r²SCAN": 4.8e-14}, "its_range_among_the_hybrids_in_decades": 0.9, "in_HSE06": {"coupling_eV_per_u½Å": 0.0067, "coupling_taken_at": "S_O–Sr_Hf(0)", "Sommerfeld_factor_at_300_K": 15.0, "coefficient_at_300_K_cm³_per_s": 2.7e-08, "cross_section_cm²": {"150 K": 4.4e-15, "450 K": 4.4e-15}, "its_activation_energy_near_300_K_eV": 0.0}}, "agreement_between_methods": {"the_level_lies": {"in the gap's upper half": "HSE06 and HISS", "in the gap's lower half": "DD-r²SCAN and r²SCAN"}, "the_lower_barrier_on_the_curves_is": {"neither, within 0.05 eV or both too high": "HSE06 and r²SCAN", "the electron's": "HISS"}, "the_electron's_capture_is": {"inverted": "HSE06, DD-r²SCAN, HISS and r²SCAN"}, "the_hole's_capture_is": {"inverted": "HSE06, DD-r²SCAN, HISS and r²SCAN"}, "range_of_λ_among_the_hybrids_as_percent_of_its_mean": 11}, "atoms_in_HSE06": {"orbital_that_takes_the_carrier": "By Löwdin's projections at x = 0.5 and one k-point, which can make like atoms differ, it has 48% on S1 (mostly p) and 27% on O1 (mostly p), and 1% on the half of the atoms that is furthest from the defect.", "bonds_and_near_distances_that_change_most_Å_from_0_to_-1": ["O1–S1 1.691 → 2.338", "S1–Sr1 3.204 → 2.921", "Hf3–O1 2.244 → 2.102", "Hf5–S1 3.402 → 3.267", "Hf4–S1 3.295 → 3.428", "O11–Hf3 2.114 → 2.227"], "columns": "atom | place at x = 0, in Å from the defect's middle | move to x = 1, in Å | moments at x = 0 and 1, in μB | Bader charges likewise", "nearest_atoms": ["S1 | 0.11 0.01 1.46 | -0.05 0.04 -0.28 | 0.00 0.51 | -0.11 -0.78", "Sr1 | -0.41 0.36 -1.68 | 0.00 0.00 -0.01 | 0.00 0.03 | 1.59 1.58", "O1 | -0.02 -1.15 2.68 | -0.22 -0.27 0.28 | 0.00 0.27 | -1.25 -1.23", "O2 | 0.75 -1.47 -2.37 | 0.01 0.01 -0.02 | 0.00 0.00 | -1.35 -1.35", "O3 | 1.58 1.36 -1.25 | 0.01 0.02 -0.03 | 0.00 0.01 | -1.35 -1.35", "O4 | -1.21 1.89 -3.22 | 0.00 0.01 -0.01 | 0.00 0.00 | -1.40 -1.40", "Hf1 | -1.08 -2.11 0.92 | 0.00 0.02 0.06 | 0.00 0.03 | 2.66 2.66", "Hf2 | 2.35 0.83 0.53 | -0.02 0.01 0.00 | 0.00 0.02 | 2.67 2.67", "O5 | -1.65 1.94 -0.37 | -0.01 0.03 -0.02 | 0.00 0.02 | -1.40 -1.39", "O6 | -2.10 -1.00 -0.55 | -0.02 -0.01 -0.01 | 0.00 0.00 | -1.41 -1.41", "O7 | -1.66 -0.86 -3.41 | 0.00 0.00 -0.01 | 0.00 0.00 | -1.40 -1.40", "O8 | 0.96 2.35 1.13 | 0.06 0.08 0.00 | 0.00 0.04 | -1.35 -1.34", "Hf3 | -1.39 0.38 3.59 | 0.08 -0.08 -0.06 | 0.00 0.00 | 2.74 2.75", "O9 | 0.84 -2.90 1.14 | -0.02 -0.01 0.02 | 0.00 0.00 | -1.38 -1.38", "Hf4 | 1.71 -2.36 3.09 | -0.10 0.04 0.01 | 0.00 0.01 | 2.76 2.77", "Hf5 | -3.09 0.70 0.53 | 0.01 -0.01 -0.01 | 0.00 0.00 | 2.78 2.77", "O10 | 0.39 -3.74 3.79 | 0.04 -0.12 -0.01 | 0.00 0.01 | -1.37 -1.36", "O11 | -2.40 1.81 4.78 | 0.01 0.00 -0.02 | 0.00 0.00 | -1.40 -1.41"]}, "curves_in_HSE06": {"columns": "x | Q in u½Å | the cell's energy in eV above its own minimum, of S_O–Sr_Hf(0) | of S_O–Sr_Hf(-1). Brackets mark a point that the curve leaves out, as one charge's electrons are changing their state there or before it, and a dash one that wasn't obtained.", "points": ["-0.55 | -2.14 | 2.664 | –", "-0.44 | -1.69 | 1.451 | –", "-0.31 | -1.20 | 0.634 | (3.495)", "-0.20 | -0.79 | 0.247 | (2.945)", "0.00 | 0.00 | 0.000 | 2.040", "0.25 | 0.97 | 0.235 | 1.122", "0.50 | 1.94 | 0.756 | 0.469", "0.75 | 2.92 | 1.381 | 0.108", "1.00 | 3.89 | 2.012 | 0.000", "1.28 | 4.98 | 2.675 | 0.112", "1.66 | 6.45 | 3.510 | 0.565", "2.06 | 8.02 | (4.466) | 1.413", "2.44 | 9.50 | – | 2.642"]}, "host_crystal": {"primitive_cell_Å": ["5.1136 0.0000 -0.0068", "0.0000 5.1816 0.0000", "-0.8647 0.0000 5.2237"], "supercell_matrix": [[-1, 2, -1], [1, 2, 1], [2, -1, -1]], "nearest_image_Å": 12.4, "means_over_directions_in_r²SCAN": {"optical_permittivity": 4.55, "static_permittivity": 17.6, "mean_longitudinal_optical_phonon_meV": 83}, "masses_of_one_band_and_valley_in_HSE06": {"electron": {"density_of_states": 1.6, "harmonic_mean": 1.3}, "hole": {"density_of_states": 3.1, "harmonic_mean": 2.7}}}, "notes_on_the_results": {"notes_with_values_in_HSE06_unless_they_name_another_method": ["This S_O–Sr_Hf(0) lies 0.09 eV above the lowest that was found at that charge, and so is metastable. The level between the two charges' lowest states is at 2.99 eV from the valence band's edge.", "In S_O–Sr_Hf(0), S has left its site.", "At the other charge's structure S_O–Sr_Hf(0) has a lower electronic state than the one whose values are given: by 0.09 eV in DD-r²SCAN (net spin 0 μB) and 0.08 eV in HISS (net spin 0 μB).", "In S_O–Sr_Hf(-1), S has left its site.", "S_O–Sr_Hf(-1) is never the lowest charge (a negative U), by at least 0.36 eV: 0 and -2 are equal at 2.63 eV from the valence band's edge."]}, "run_times": ["HSE06 relaxation and search for lower electronic states in our DFT code, 4 runs (144 atoms): 29 to 40 s each on one H100.", "HSE06 in our DFT code: both charges' relaxations, the points of both curves, and the searches for lower electronic states (144 atoms): 288 s on one H100.", "HSE06 relaxation of the perfect supercell, and band edges in the primitive cell, in our DFT code (144 atoms): 19 s on one H200.", "HSE06 electron–phonon couplings with the band edges in our DFT code (144 atoms): 173 s on one H100.", "DD-r²SCAN in our DFT code: both charges' relaxations, the points of both curves, and the searches for lower electronic states (144 atoms): 358 s on one H100.", "DD-r²SCAN relaxation of the perfect supercell, and band edges in the primitive cell, in our DFT code (144 atoms): 17 s on one H200.", "HISS in our DFT code: both charges' relaxations, the points of both curves, and the searches for lower electronic states (144 atoms): 356 s on one H100.", "HISS relaxation of the perfect supercell, and band edges in the primitive cell, in our DFT code (144 atoms): 49 s on one H200.", "r²SCAN in our DFT code: both charges' relaxations, the points of both curves, and the searches for lower electronic states (144 atoms): 1,292 s on 32 vCPUs (Intel Xeon 6975P-C).", "r²SCAN relaxation of the perfect supercell, and band edges in the primitive cell, in our DFT code (144 atoms): 20 s on 32 vCPUs (AMD EPYC)."]}